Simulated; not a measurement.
{"formula": "SrSn3O4", "space_group": "P-62c", "property": "orbital make-up of the electronic states", "method": {"name": "r²SCAN, with Löwdin's projections of the states", "program": "our DFT code", "known_error": "In our tests on 61 crystals, our DFT code and VASP agreed within 0.05 eV on a centre and 1 point on a share nine times in ten, but another choice of orbitals often changes a share by 10 to 60% of itself, and typically moves a centre by 0.1 eV, or by 0.3 for an early metal's d and 0.7 for a metal's p."}, "notes": ["Our DFT code projects the states on free atoms' orbitals, made orthogonal by Löwdin's method, and our own script averages over energy, so counts and shares are approximate.", "A shell's centre is the mean energy of the middle 80% of its filled states, over all its element's atoms, and its marks are the means around their 10% and 90% points. Its count includes its share of the bonds, so a formally empty shell has one too.", "What a shell has below the lowest energy that is counted, as in the 2s bands of N, O and F, is left out, so its count can be short.", "Energies are from the valence-band top, and states are counted down to −12 eV, or −17 for Sn 5s. A shell may have gaps between its marks, so its centre is a mean and needn't be a level. Weight in a distant band can pull a mark far out, and the centre too.", "The shares of the highest filled and the lowest empty state are means over any states that are degenerate with them. Those within 0.3 eV can differ, since a flatter band nearby can outweigh that state.", "The rest of the states lies in shells that aren't named, such as most elements' outer s, or in no orbital, as between the atoms. Most metals' empty p shells aren't projected on, so their neighbours' counts and shares take in part of that weight.", "The empty d shell of Sr is projected on for the shares, and not for the counts.", "The d shell of Sr is wide enough to take in part of the neighbours' states, so its weight in the filled states can be too high.", "These states are calculated without spin–orbit coupling, which would split Sn 5p.", "The remaining notes are on the crystal's structure and ground state.", "The gap in r²SCAN is typically 20 to 30% too narrow, by our tests."], "values": {"filled_shells": {"Sn 5s": {"electrons_per_atom": 1.4, "centre_eV": -4.69, "lower_mark_eV": -7.9, "upper_mark_eV": -0.5}, "Sn 5p": {"electrons_per_atom": 1.4, "centre_eV": -3.12, "lower_mark_eV": -5.6, "upper_mark_eV": -0.7}, "O 2p": {"electrons_per_atom": 5.1, "centre_eV": -3.5, "lower_mark_eV": -6.4, "upper_mark_eV": -1.6}}, "shares_within_0.3_eV_of_the_valence_band_top_percent": {"Sn 5s": 38, "O 2p": 33, "Sn 5p": 21, "Sr 4d": 5, "the rest": 2}, "shares_within_0.3_eV_of_the_conduction_band_bottom_percent": {"Sn 5p": 62, "O 2p": 17, "Sr 4d": 5, "Sn 5s": 1, "the rest": 15}, "shares_of_the_highest_filled_state_percent": {"Sn 5s": 35, "O 2p": 35, "Sn 5p": 21, "Sr 4d": 7, "the rest": 2}, "shares_of_the_lowest_empty_state_percent": {"Sn 5p": 65, "O 2p": 19, "the rest": 15}}, "structure": {"cell": {"a": 7.501, "c": 5.97}, "sites": [["Sr", "2c", "1/3", "2/3", 0.25], ["Sn", "6h", 0.3423, 0.1632, 0.25], ["O", "2d", "2/3", "1/3", 0.25], ["O", "6g", 0.3898, 0, 0]], "relaxed_in": "r²SCAN", "starting_structure": "a calculated one, made by putting other elements into a structure from the Materials Project or the Crystallography Open Database and relaxing it with the learned potential PET-OMat"}, "ground_state": {"method": "r²SCAN", "program": "our DFT code", "energy_above_hull_meV_per_atom": 72, "magnetic_order": "none"}, "run_times": {"this_property": ["Our DFT code, r²SCAN single point with density of states, 2 runs (16 atoms, 80 k-points, 810-point k-mesh for the density of states): 22 to 31 s each on 16 vCPUs (AMD EPYC).", "Of these, the runs added for the analysis of the shells (methods run: r²SCAN) used 8.3 vCPU-minutes.", "Of these, the runs added for the analysis of the band edges (methods run: r²SCAN) used 5.9 vCPU-minutes.", "A calculation may also rest on runs that weren't added for it."]}}